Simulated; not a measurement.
{"formula": "NaBiZn2F8", "space_group": "Cmmm", "property": "relaxed structure and formation energy", "method": {"name": "r²SCAN", "program": "dft", "known_error": "On oxides and halides in our tests, it missed measured formation enthalpies by 0.07 eV per atom and volumes by 1% on average. Its competing phases and elements may have used any of our builds. Put on one zero, their energies agreed within 0.13 meV per atom in nine of ten, but about one magnetic run in fifty ended in another state."}, "notes": ["A learned potential took the relaxation's first steps, and DFT finished it. No distortion of lower symmetry was looked for, except any that an order of spins or orbitals brings, so the crystal may be unstable against one.", "The values with spin–orbit coupling rest on a further run, with no atom moved. All the others leave it out. In our tests on four compounds of Pb, formation energies lay 0.12 eV per atom below measured enthalpies on average without the coupling, and 0.03 below with it.", "The hull is built from a list of measured and predicted phases of these elements, in the same method. Most of those were relaxed by a learned potential and then loosely by DFT, which in a few left the potential's cell as it was.", "Without spin–orbit coupling, which lowers free atoms of Tl, Pb, Bi and Po, the cohesive energy is too high.", "A label such as F1 counts that element's sites, in the structure's order.", "The formation energy is relative to bcc Na, rhombohedral Bi, hcp Zn and F₂ molecules.", "Our list of phases has no other structure of this formula, so none was compared.", "Without spin–orbit coupling, the gap in r²SCAN of a compound of Pb, Bi or Po can be far wider than the real one, as it is in PbTe and Bi₂Te₃.", "With spin–orbit coupling a gap in r²SCAN is usually too narrow, so it needn't be nearer the real one than the gap without."], "structure": {"cell": {"a": 7.029, "b": 7.126, "c": 6.615}, "sites": [["Na", "2a", 0, 0, 0], ["Bi", "2d", 0, 0, 0.5], ["Zn", "4l", 0, 0.5, 0.2311], ["F", "4i", 0, 0.3164, 0], ["F", "4j", 0, 0.3213, 0.5], ["F", "8o", 0.2181, 0, 0.2515]], "relaxed_in": "r²SCAN", "before_relaxation": {"source": "a calculated one from the Alexandria database", "space_group": "Cmmm", "cell": {"a": 7.132, "b": 7.241, "c": 6.749}, "sites": [["Na", "2a", 0, 0, 0], ["Bi", "2d", 0, 0, 0.5], ["Zn", "4l", 0, 0.5, 0.2316], ["F", "4i", 0, 0.3175, 0], ["F", "4j", 0, 0.3191, 0.5], ["F", "8o", 0.2166, 0, 0.2543]]}}, "values": {"formation_energy_eV_per_atom": -2.608, "energy_above_hull_meV_per_atom": 69, "cohesive_energy_eV_per_atom": 3.72, "band_gap_eV": 4.72, "gap_is_direct": false, "least_direct_gap_eV": 5.14, "density_g_per_cm3": 5.16, "volume_Å3_per_atom": 13.81, "magnetic_order": "none", "formation_energy_with_spin_orbit_eV_per_atom": -2.558, "band_gap_with_spin_orbit_eV": 4.07, "least_direct_gap_with_spin_orbit_eV": 4.29, "dimensions_of_bonding": 3, "is_polar": false, "nearest_neighbours_Å": {"Zn–F": 1.99, "Bi–F": 2.25, "Na–F": 2.25}, "neighbours": {"Na": "6 F (2 at 2.25 and 4 at 2.26 Å) [NaF₆ octahedron, angles 85 to 95°]", "Bi": "6 F (4 at 2.25 and 2 at 2.29 Å) [BiF₆ octahedron, angles 86 to 94°]", "Zn": "6 F (2 at 1.99, 2 at 2.01 and 2 at 2.19 Å) [ZnF₆ octahedron, uneven bonds, angles 71 to 104°]", "F1": "2 Zn at 2.01 Å (99° apart) and 1 Na at 2.25 Å", "F2": "2 Zn at 2.19 Å and 1 Bi at 2.29 Å", "F3": "1 Zn at 1.99 Å, 1 Bi at 2.25 Å and 1 Na at 2.26 Å"}, "shortest_distances_of_other_pairs_Å": {"Zn–Zn": 3.06, "Na–Bi": 3.31, "Na–Zn": 3.83, "Bi–Zn": 3.94}, "lowest_mixture_of_other_formulas": [{"formula": "ZnF2", "space_group": "P4_2/mnm", "share_of_atoms": 0.5, "formation_energy_eV_per_atom": -2.591, "structure_is_from": "the Materials Project"}, {"formula": "NaBiF4", "space_group": "P3", "share_of_atoms": 0.5, "formation_energy_eV_per_atom": -2.763, "structure_is_from": "our own calculations"}], "energy_above_that_mixture_meV_per_atom": 69}, "notes_on_the_results": {"notes": ["Through its 6 F, Na shares edges with 2 Bi, and corners with 8 Zn. Through its 6 F, Bi shares edges with 2 Na, and corners with 8 Zn. Through its 6 F, Zn shares edges with 2 Zn, and corners with 4 Na and 4 Bi.", "No moments survive from a start with parallel spins.", "The band gap is indirect, from a point near k = (0, 0.67, 0.5) to the zone-boundary point k = (0.5, 0.5, 0). The least direct gap lies at a point near k = (0.33, 0.55, 0). Here k is in the reciprocal axes of the conventional cell."]}, "run_times": {"relaxation_and_ground_state": ["The learned potential PET-MAD, first guess at the structure, which DFT may not use (12 atoms): 8 s on 4 vCPUs (AMD EPYC).", "r²SCAN single point, 3 runs (12 atoms): from 6 s (32 k-points) to 16 s (256 k-points) on 4 vCPUs (Intel Xeon), summing to 35 s.", "r²SCAN relaxation (12 atoms, 72 k-points, 6 steps): 23 s on 4 vCPUs (Intel Xeon).", "r²SCAN single point with band energies, 4 runs (12 atoms, 72 k-points): from 8 s (bands at 10 k-points) to 14 s (bands at 64 k-points) on 4 vCPUs (Intel Xeon), summing to 43 s.", "r²SCAN+SOC single point with band energies, 2 runs (12 atoms, 32 k-points): 8 s (with a search for the band edges over many further k-points) and 15 s (bands at 12 k-points) on 16 vCPUs (Intel Xeon).", "Together these used 13 vCPU-minutes."]}}